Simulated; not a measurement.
{"formula": "La3GaSi2", "space_group": "Pnma", "property": "relaxed structure and formation energy", "method": {"name": "r²SCAN", "program": "dft", "known_error": "On alloys and other crystals with few anions or none in our tests, it missed measured formation enthalpies by 0.05 eV per atom and volumes by 1.5% on average. Its competing phases and elements may have used any of our builds. Put on one zero, their energies agreed within 0.13 meV per atom in nine of ten, but about one magnetic run in fifty ended in another state."}, "notes": ["A learned potential took the relaxation's first steps, and DFT finished it. No distortion of lower symmetry was looked for, except any that an order of spins or orbitals brings, so the crystal may be unstable against one.", "The hull is built from a list of measured and predicted phases of these elements, in the same method. Most of those were relaxed by a learned potential and then loosely by DFT, which in a few left the potential's cell as it was.", "The states at the Fermi level are averaged over about 0.1 eV.", "A label such as La1 counts that element's sites, in the structure's order.", "The formation energy is relative to double hcp La, α-Ga and diamond Si.", "Our list of phases has no other structure of this formula, so none was compared.", "r²SCAN can give a metal moments that are too large, or that the real one lacks, and can choose the wrong order."], "values": {"formation_energy_eV_per_atom": -0.732, "energy_above_hull_meV_per_atom": 59, "cohesive_energy_eV_per_atom": 4.73, "band_gap_eV": 0.0, "states_at_fermi_level_per_eV_per_atom": 0.53, "unenhanced_sommerfeld_coefficient_mJ_per_K2_per_mol_of_atoms": 1.24, "density_g_per_cm3": 5.58, "volume_Å3_per_atom": 26.89, "magnetic_order": "antiferromagnetic", "kind_of_order_is_decided_in_this_method": true, "net_moment_μB_per_formula_unit": 0.0, "dimensions_of_bonding": 3, "is_polar": false, "nearest_neighbours_Å": {"Ga–Si": 2.53, "La–Ga": 3.08, "La–Si": 3.13}, "neighbours": {"La1": "5 Si (2 at 3.13, 2 at 3.30 and 1 at 3.45 Å), 1 Ga at 3.17 Å and 5 La (2 at 3.89, 2 at 3.90 and 1 at 3.97 Å)", "La2": "2 Ga at 3.08 Å, 4 Si (1 at 3.14, 2 at 3.16 and 1 at 3.36 Å) and 5 La (2 at 3.73, 2 at 3.90 and 1 at 3.99 Å)", "La3": "5 Si (1 at 3.15, 2 at 3.22 and 2 at 3.23 Å), 3 Ga (2 at 3.27 and 1 at 3.30 Å) and 6 La at 3.73 to 3.99 Å", "Ga": "3 Si (1 at 2.53 and 2 at 2.54 Å) and 6 La at 3.08 to 3.30 Å", "Si1": "1 Ga at 2.53 Å and 7 La at 3.13 to 3.45 Å [1 more La at 4.07 Å]", "Si2": "2 Ga at 2.54 Å (115° apart) and 7 La at 3.14 to 3.36 Å"}, "lowest_mixture_of_other_formulas": [{"formula": "La2GaSi", "space_group": "P2_1/m", "share_of_atoms": 0.667, "formation_energy_eV_per_atom": -0.782, "structure_is_from": "Alexandria"}, {"formula": "LaSi", "space_group": "Cmcm", "share_of_atoms": 0.333, "formation_energy_eV_per_atom": -0.809, "structure_is_from": "the Materials Project"}], "energy_above_that_mixture_meV_per_atom": 59}, "structure": {"cell": {"a": 12.257, "b": 4.276, "c": 12.313}, "sites": [["La", "4c", 0.0625, 0.25, 0.1165], ["La", "4c", 0.1902, 0.25, 0.7997], ["La", "4c", 0.3813, 0.25, 0.0616], ["Ga", "4c", 0.1395, 0.25, 0.3621], ["Si", "4c", 0.302, 0.25, 0.4887], ["Si", "4c", 0.4637, 0.25, 0.819]], "relaxed_in": "r²SCAN", "before_relaxation": {"source": "a calculated one from the Alexandria database", "space_group": "Pnma", "cell": {"a": 12.209, "b": 4.267, "c": 12.249}, "sites": [["La", "4c", 0.0615, 0.25, 0.1169], ["La", "4c", 0.1969, 0.25, 0.7935], ["La", "4c", 0.379, 0.25, 0.0607], ["Ga", "4c", 0.1344, 0.25, 0.3658], ["Si", "4c", 0.3072, 0.25, 0.4856], ["Si", "4c", 0.469, 0.25, 0.8148]]}}, "run_times": {"relaxation_and_ground_state": ["The learned potential PET-MAD, first guess at the structure, which DFT may not use (24 atoms): 18 s on 4 vCPUs (AMD EPYC).", "r²SCAN single point, 2 runs (24 atoms): 38 s (48 k-points, light settings) and 72 s (20 k-points, spin-polarised) on 4 vCPUs (Intel Xeon).", "r²SCAN single point, 12 runs (spin-polarised): from 19 s (24 atoms, 48 k-points, light settings) to 2.1 min (24 atoms, 144 k-points) on 16 vCPUs, summing to 12 min.", "r²SCAN relaxation (24 atoms, 81 k-points, spin-polarised, 7 steps): 68 s on 16 vCPUs (AMD EPYC).", "r²SCAN single point with band energies (24 atoms, 144 k-points, bands at 100 k-points, spin-polarised): 95 s on 16 vCPUs (AMD EPYC).", "Together these used 4.1 vCPU-hours."]}}